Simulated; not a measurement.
{"formula": "LiGaCr4Se8", "space_group": "F-43m", "property": "band gap and magnetic moments under pressure", "method": {"name": "r²SCAN, from cells of slightly less and more volume with the shape and atoms relaxed, at 0 K", "program": "dft", "known_error": "In our tests of r²SCAN on nine mostly stiff crystals without moments, the gap's dE/d ln V was on average 1.0 eV from the measured one and its dE/dP 7 meV per GPa, though a soft crystal's error per GPa can be many times that, and those tests say nothing of a magnet's slopes."}, "notes": ["The remaining notes are on the crystal's structure and ground state.", "r²SCAN can choose the wrong magnetic order, or give one to a crystal that really has none."], "caution": "Some of these results are doubtful; see the notes after them.", "structure": {"cell": {"a": 10.572}, "sites": [["Li", "4a", 0, 0, 0], ["Ga", "4c", 0.25, 0.25, 0.25], ["Cr", "16e", 0.6295, 0.6295, 0.6295], ["Se", "16e", 0.3839, 0.3839, 0.3839], ["Se", "16e", 0.8646, 0.8646, 0.8646]], "relaxed_in": "r²SCAN", "starting_structure": "a calculated one, made by putting other elements into a structure from the Materials Project or the Crystallography Open Database and relaxing it with the learned potential PET-OMat"}, "values": {"gap_slope_with_pressure_meV_per_GPa": -10.1, "gap_slope_with_log_volume_eV": 0.66, "least_direct_gap_slope_with_log_volume_eV": 0.86, "log_moment_slope_with_log_volume": 0.47, "hydrostatic_bulk_modulus_GPa": 65.5}, "ground_state": {"method": "r²SCAN", "program": "dft", "energy_above_hull_meV_per_atom": 0, "band_gap_eV": 0.34, "magnetic_order": "ferromagnetic"}, "notes_on_the_results": {"notes": ["With 1% less and more volume (steps of 0.01 in ln V), and the shape and atoms relaxed, in the same magnetic order, the pressure changes by +0.67 and −0.64 GPa, which is a bulk modulus of 65.5 GPa.", "The r²SCAN gap changes by −8 meV when squeezed and by +5 meV when stretched, so dE/d ln V is 0.66 eV and dE/dP is −10.1 meV per GPa.", "The least direct gap changes by −10 meV when squeezed and by +7 meV when stretched, so its dE/d ln V is 0.86 eV and its dE/dP is −13.1 meV per GPa.", "The integral of the spin density's size, which is 1.02 μB per atom, changes by −0.47% when squeezed and by +0.47% when stretched, so d ln m/d ln V is 0.47. The net moment doesn't change.", "A slope of under 1 eV in the volume is within the method's error, so even its sign is unsure.", "The remaining notes are on the crystal's structure and ground state.", "The gap depends on the magnetic order: on the k-points of the final runs in r²SCAN, an order with opposed spins at +2.0 meV per Cr has a gap about 0.6 eV wider than the given order's.", "Without a U, the gap in r²SCAN of a compound with moments on an open d shell can be several times too narrow."]}, "run_times": {"this_property": ["r²SCAN relaxation in a fixed cell, 3 runs (14 atoms, 5×5×5 k-mesh, spin-polarised): from 17 s (1 step) to 30 s (4 steps) on 16 vCPUs (Intel Xeon), summing to 75 s.", "r²SCAN single point with band energies, 3 runs (14 atoms, 5×5×5 k-mesh, bands at 9 k-points, spin-polarised): 45 s each on 4 vCPUs (Intel Xeon), summing to 2.2 min.", "Together these used 29 vCPU-minutes."]}}